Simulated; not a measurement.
{"formula": "ZnNiFe4O8", "space_group": "R3m", "property": "band gap", "method": {"name": "HSE06, without phonons or spin–orbit coupling", "program": "dft", "known_error": "In our tests on 44 magnetic insulators of 3d metals, HSE06 missed the measured gap, mostly an edge of absorption, by 0.7 eV on average, and was usually too wide."}, "notes": ["The least direct gap is taken within one spin.", "The remaining notes are on the crystal's structure and ground state.", "r²SCAN+U can choose the wrong magnetic order, or give one to a crystal that really has none.", "With a U, an order of the d orbitals can distort a crystal far more than it really does."], "caution": "The crystal's structure or ground state is in some doubt; see the notes after the results.", "values": {"band_gap_eV": 2.19, "gap_type": "between opposite spins", "valence_top_at": "Γ", "conduction_bottom_at": "Γ", "least_direct_gap_eV": 2.6, "least_direct_gap_at": "Γ", "sizes_of_the_largest_moments_within_atomic_spheres_μB": {"Fe": 4.06, "Ni": 1.64, "O": 0.3}}, "measured": ["Measured on Ni0.5Zn0.5Fe2O4 (alloy, Fd-3m): optical gap 1.97 eV (ceramic, direct, sintered at 1000 C).", "Measured on Ni0.5Zn0.5Fe2O4 (alloy, Fd-3m): optical gap 1.98 eV (ceramic, direct, sintered at 900 C)."], "structure": {"cell": {"a": 5.955, "c": 14.742}, "sites": [["Zn", "3a", 0, 0, 0], ["Ni", "3a", 0, 0, 0.2526], ["Fe", "3a", 0, 0, 0.6242], ["Fe", "9b", 0.167, 0.833, 0.4586], ["O", "3a", 0, 0, 0.3871], ["O", "3a", 0, 0, 0.8654], ["O", "9b", 0.1532, 0.8468, 0.7109], ["O", "9b", 0.1782, 0.8218, 0.2043]], "relaxed_in": "r²SCAN+U (U = 2.4 eV on Ni and 2.5 eV on Fe)", "starting_structure": "a calculated one from the Materials Project"}, "ground_state": {"method": "r²SCAN+U", "program": "dft", "energy_above_hull_meV_per_atom": 61, "band_gap_eV": 1.39, "magnetic_order": "ferrimagnetic"}, "notes_on_the_results": {"notes": ["The valence top is in the majority spin, and the conduction bottom in the other.", "The remaining notes are on the crystal's structure and ground state.", "The crystal's structure is within 0.1 Å of space group F-43m.", "The crystal's relaxation began in space group F-43m with 14 atoms in the primitive cell, and didn't keep that symmetry.", "Another structure of this formula, one from the Materials Project in space group R3m, lies 54 meV per atom below the crystal.", "In rougher runs, whose k-points may differ, another magnetic order lies only 1.6 meV per Ni or Fe atom above the one that is given, and has a gap in r²SCAN+U that is about 0.4 eV wider."]}, "run_times": {"this_property": ["HSE06 single point (14 atoms, 4×4×4 k-mesh, spin-polarised): 36 s on 16 vCPUs (AMD EPYC)."]}}